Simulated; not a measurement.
{"formula": "Mg3IrIn3Ge2", "space_group": "P-62m", "property": "relaxed structure and formation energy", "method": {"name": "r²SCAN", "program": "dft", "known_error": "On alloys and other crystals with few anions or none in our tests, it missed measured formation enthalpies by 0.05 eV per atom and volumes by 1.5% on average. Its competing phases and elements may have used any of our builds. Put on one zero, their energies agreed within 0.13 meV per atom in nine of ten, but about one magnetic run in fifty ended in another state."}, "notes": ["A learned potential took the relaxation's first steps, and DFT finished it. No distortion of lower symmetry was looked for, except any that an order of spins or orbitals brings, so the crystal may be unstable against one.", "The values with spin–orbit coupling rest on a further run, with no atom moved. All the others leave it out.", "The hull is built from a list of measured and predicted phases of these elements, in the same method. Most of those were relaxed by a learned potential and then loosely by DFT, which in a few left the potential's cell as it was.", "In our tests the cohesive energies of 22 transition metals missed by 0.4 eV per atom on average, and a compound carries its elements' errors in proportion.", "The states at the Fermi level are averaged over about 0.1 eV.", "Our list of phases has no other structure of this formula, so none was compared."], "structure": {"cell": {"a": 7.302, "c": 3.981}, "sites": [["Mg", "3f", 0.3811, 0, 0], ["Ir", "1a", 0, 0, 0], ["In", "3g", 0.7436, 0, 0.5], ["Ge", "2d", "1/3", "2/3", 0.5]], "relaxed_in": "r²SCAN", "before_relaxation": {"source": "a calculated one from the Alexandria database", "space_group": "P-62m", "cell": {"a": 7.387, "c": 3.987}, "sites": [["Mg", "3f", 0.3809, 0, 0], ["Ir", "1a", 0, 0, 0], ["In", "3g", 0.7421, 0, 0.5], ["Ge", "2d", "1/3", "2/3", 0.5]]}}, "values": {"formation_energy_eV_per_atom": -0.224, "energy_above_hull_meV_per_atom": 77, "cohesive_energy_eV_per_atom": 3.25, "band_gap_eV": 0.0, "states_at_fermi_level_per_eV_per_atom": 0.33, "unenhanced_sommerfeld_coefficient_mJ_per_K2_per_mol_of_atoms": 0.77, "density_g_per_cm3": 6.82, "volume_Å3_per_atom": 20.42, "magnetic_order": "none", "formation_energy_with_spin_orbit_eV_per_atom": -0.22, "band_gap_with_spin_orbit_eV": 0.0, "states_at_fermi_level_with_spin_orbit_per_eV_per_atom": 0.35, "dimensions_of_bonding": 3, "is_polar": false, "nearest_neighbours_Å": {"Ir–In": 2.73, "In–Ge": 2.76, "Mg–Ir": 2.78}, "neighbours": {"Mg": "1 Ir at 2.78 Å, 4 Ge at 3.03 Å and 6 In (4 at 3.16 and 2 at 3.31 Å)", "Ir": "6 In at 2.73 Å and 3 Mg at 2.78 Å", "In": "2 Ir at 2.73 Å, 2 Ge at 2.76 Å, 6 Mg (4 at 3.16 and 2 at 3.31 Å) and 2 In at 3.24 Å", "Ge": "3 In at 2.76 Å and 6 Mg at 3.03 Å"}, "shortest_distances_of_other_pairs_Å": {"Mg–Mg": 3.95, "Ir–Ir": 3.98, "Ge–Ge": 3.98}, "lowest_mixture_of_other_formulas": [{"formula": "Mg2Ge", "space_group": "Fm-3m", "share_of_atoms": 0.444, "formation_energy_eV_per_atom": -0.351, "structure_is_from": "the Materials Project"}, {"formula": "Ir2In9", "space_group": "P2_1/c", "share_of_atoms": 0.407, "formation_energy_eV_per_atom": -0.212, "structure_is_by_analogy": true}, {"formula": "MgIrGe", "space_group": "Pnma", "share_of_atoms": 0.111, "formation_energy_eV_per_atom": -0.531, "structure_is_from": "OQMD"}, {"formula": "Ge", "share_of_atoms": 0.037}], "energy_above_that_mixture_meV_per_atom": 77}, "notes_on_the_results": {"notes": ["The formation energy is relative to hcp Mg, fcc Ir, tetragonal In and diamond Ge.", "No lower state came from starting with parallel or opposed spins."]}, "run_times": {"relaxation_and_ground_state": ["The learned potential PET-MAD, first guess at the structure, which DFT may not use (9 atoms): 11 s on 4 vCPUs (AMD EPYC).", "r²SCAN single point, 10 runs: from 9 s (9 atoms, 250 k-points, light settings) to 37 s (18 atoms, 5×5×5 k-mesh, spin-polarised, light settings) on 4 vCPUs, summing to 3.4 min.", "r²SCAN single point (18 atoms, 162 k-points, spin-polarised, light settings): 22 s on 16 vCPUs (AMD EPYC).", "r²SCAN relaxation (9 atoms, 250 k-points, 5 steps): 21 s on 4 vCPUs (Intel Xeon).", "r²SCAN relaxation (9 atoms, 588 k-points, 5 steps): 13 s on 16 vCPUs (AMD EPYC).", "r²SCAN single point with band energies (9 atoms, 360 k-points, bands at 128 k-points): 13 s on 16 vCPUs (AMD EPYC).", "r²SCAN single point with density of states (9 atoms, 128 k-points, 1,024-point k-mesh for the density of states): 31 s on 4 vCPUs (Intel Xeon).", "r²SCAN+SOC single point with density of states (9 atoms, 128 k-points, 1,024-point k-mesh for the density of states): 17 s on 16 vCPUs (AMD EPYC).", "Together these used 35 vCPU-minutes."]}}